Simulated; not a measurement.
{"formula": "Cu(O2)F2", "space_group": "C2/m", "property": "band gap", "method": {"name": "HSE06, without phonons or spin–orbit coupling", "program": "dft", "known_error": "In our tests on nine magnetic oxides of copper, HSE06's gap was always wider than the measured one, by 1.4 eV on average."}, "notes": ["The least direct gap is taken within one spin.", "Whether the gap is direct is judged in the zone of the magnetic cell, which is twice as large as the crystal's primitive cell and folds its bands.", "Excitations within a partly filled d shell can absorb light far below this gap.", "The remaining notes are on the crystal's structure and ground state.", "r²SCAN+rVV10 can choose the wrong magnetic order, or give one to a crystal that really has none."], "caution": "The crystal's structure or ground state is in some doubt; see the notes after the results.", "structure": {"cell": {"a": 6.137, "b": 2.875, "c": 7.401, "beta": 92.64}, "sites": [["Cu", "2a", 0, 0, 0], ["O", "4i", 0.0603, 0, 0.5666], ["F", "4i", 0.3562, 0, 0.8732]], "relaxed_in": "r²SCAN+rVV10", "starting_structure": "a calculated one from the Alexandria database"}, "values": {"band_gap_eV": 3.79, "gap_type": "between opposite spins", "least_direct_gap_eV": 3.83, "sizes_of_the_largest_moments_within_atomic_spheres_μB": {"Cu": 0.82, "O": 0.56}}, "ground_state": {"method": "r²SCAN+rVV10", "program": "dft", "energy_above_hull_meV_per_atom": 54, "band_gap_eV": 1.27, "magnetic_order": "ferrimagnetic", "kind_of_order_is_decided_in_this_method": false}, "notes_on_the_results": {"notes": ["The valence top is in the majority spin, and the conduction bottom in the other.", "The remaining notes are on the crystal's structure and ground state.", "The magnetic order is undecided, since the orders that were compared may have ended in different structures or states.", "In its magnetic order, a distortion strains the crystal by up to 0.4% and shifts atoms by up to 0.02 Å, which is averaged out in the structure that is given."]}, "run_times": {"this_property": ["HSE06 single point with band energies (10 atoms, 64 k-points, bands at 6 k-points, spin-polarised): 88 s on 16 vCPUs (Intel Xeon).", "PBEsol+U single point (10 atoms, 24 k-points, spin-polarised): 10 s on 4 vCPUs (Intel Xeon).", "PBEsol+U single point (10 atoms, 24 k-points, spin-polarised): 11 s on 16 vCPUs (Intel Xeon).", "PBEsol+U search for the lowest filling of the orbitals (10 atoms, 24 k-points, spin-polarised, light settings): 11 s on 4 vCPUs (Intel Xeon).", "HSE06 single point with band energies (10 atoms, 64 k-points, bands at 6 k-points, spin-polarised): 4.8 min on 16 vCPUs (Intel Xeon).", "Together these used 1.7 vCPU-hours."]}}